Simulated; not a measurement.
{"formula": "LaCr2Si2C", "space_group": "P4/mmm", "property": "surface energy and work function", "of": {"face": "(1 0 0)", "terminations": ["CrSi2, with LaCrC at 2.01 Å beneath it as cut", "LaCrC, with CrSi2 at 2.01 Å beneath it as cut"]}, "method": {"name": "r²SCAN on a slab", "program": "dft", "known_error": "In our r²SCAN tests on four faces of Fe and Ni, work functions were 0.25 to 1.0 eV too low, and Fe's mean surface energy matched measurement; other magnets' are untested."}, "notes": ["The slab was started in the crystal's magnetic order, and no other was tried at the face.", "The surface stress is rough: in our test on one face of a metal, it went from 0.8 to 1.9 N/m with the mesh and the thickness.", "The moments are sizes, for each element's outermost atoms, however deep those lie. Each is within a sphere whose radius is about 0.4 of its atom's shortest bond, so a change in that bond at the face changes the value by that alone.", "The slab's two sides differ, so its energy and stress are their means, and any pair of numbers is in the order of the terminations.", "The slab is bare and stoichiometric. A learned potential (PET-OMat) chose its cut and starting positions, from which r²SCAN relaxed it, with its middle held. A reconstruction may have been missed, and no other thickness was tried.", "The remaining notes are on the crystal's structure and ground state.", "r²SCAN puts the magnetic metals Cr, Fe and Co too low in energy beside many of their compounds, so one that has been made can seem unstable, most of all where that element is among its competing phases.", "r²SCAN can give a metal moments that are too large, or that the real one lacks, and can choose the wrong order."], "values": {"mean_surface_energy_J_per_m2": 1.62, "work_function_eV": [5.17, 2.99], "mean_tensile_surface_stress_averaged_over_directions_N_per_m": 2.1, "outer_atoms_move_out_from_slab_middle_A": [{"Cr": -0.09, "Si": 0.17}, {"La": 0.06, "Cr": -0.1, "C": 0.15}], "moment_within_spheres_of_topmost_atoms_μB": [{"Cr": 1.96}, {"Cr": 2.18}], "their_moment_within_spheres_in_the_crystal_μB": [{"Cr": 1.54}, {"Cr": 1.54}]}, "structure": {"cell": {"a": 4.017, "c": 5.572}, "sites": [["La", "1a", 0, 0, 0], ["Cr", "2e", 0, 0.5, 0.5], ["Si", "2h", 0.5, 0.5, 0.2287], ["C", "1b", 0, 0, 0.5]], "relaxed_in": "r²SCAN", "starting_structure": "a calculated one from the Materials Project", "slab": {"atoms": 36, "thickness_A": 12.1, "surface_cell": {"a": 4.02, "b": 11.14, "gamma": 90.0}}}, "ground_state": {"method": "r²SCAN", "program": "dft", "energy_above_hull_meV_per_atom": 26, "magnetic_order": "antiferromagnetic"}, "notes_on_the_results": {"notes": ["The cut breaks 17.9 La–Si (3.11 Å), 8.9 Cr–Cr (2.84 Å), 8.9 Cr–Si (2.51 Å), 8.9 La–Cr (3.43 Å) and 4.5 Cr–C (2.01 Å) bonds per nm², for the two new faces together.", "Another cut of this face gives 1.56 J/m²."]}, "run_times": {"this_property": ["The learned potential PET-OMat, first guess at the structure, which DFT may not use (12 atoms): 8 s on 4 vCPUs (AMD EPYC).", "The learned potential PET-OMat, screening and relaxations of candidate slabs, 3 runs (at most 96 atoms): from 41 s (1 face) to 3.6 min (12 faces) on 16 vCPUs (AMD EPYC), summing to 5.0 min.", "r²SCAN relaxation in a fixed cell, 6 runs (spin-polarised, cell with vacuum): from 21 s (12 atoms, 81 k-points, 4 steps) to 3.6 min (48 atoms, 27 k-points, 5 steps) on 16 vCPUs, summing to 9.2 min.", "r²SCAN single point, 10 runs (spin-polarised): from 19 s (12 atoms, 196 k-points, cell with vacuum) to 3.4 min (48 atoms, 56 k-points, cell with vacuum) on 16 vCPUs (AMD EPYC), summing to 13 min.", "Together these used 7.2 vCPU-hours.", "These runs were for 6 cuts of its faces together."]}}